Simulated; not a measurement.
{"formula": "C12H10Cl2HgN4O2", "space_group": "P2/c", "property": "effective masses", "method": {"name": "r²SCAN+rVV10 without spin–orbit coupling or phonons, as the bare bands' conductivity masses, averaged over each edge's carriers at 300 K", "program": "The DFT code and BoltzTraP2 26.3.1", "known_error": "We have no test on bands as narrow as its holes', whose masses depend strongly on the functional, and whose real carriers often hop as small polarons, while in our tests the electrons' masses of 12 semiconductors were 8% off HSE06's."}, "notes": ["A carrier's mass is the harmonic mean over directions.", "The distance to the next band is the least at one k-point, among the states within 0.1 eV of the edge.", "A density-of-states mass gives the effective density of states at 300 K, and can lie under the conductivity mass where a band isn't parabolic.", "Values are capped at 50 mₑ. A heavier mass is only rough, and the interpolation's noise can make it far too light.", "The remaining notes are on the crystal's structure and ground state.", "The gap in r²SCAN+rVV10 is typically 20 to 30% too narrow, by our tests."], "structure": {"cell": {"a": 7.23, "b": 4.637, "c": 21.062, "beta": 102.28}, "sites": [["Hg", "2e", 0, 0.1094, 0.25], ["C", "4g", 0.0754, 0.3387, 0.0756], ["C", "4g", 0.0986, 0.4628, 0.4221], ["C", "4g", 0.1039, 0.3239, 0.8761], ["C", "4g", 0.2194, 0.3449, 0.6616], ["C", "4g", 0.2369, 0.4397, 0.1175], ["C", "4g", 0.2732, 0.3535, 0.4652], ["O", "4g", 0.2876, 0.1033, 0.4862], ["N", "4g", 0.0512, 0.2322, 0.665], ["N", "4g", 0.4175, 0.4569, 0.9796], ["H", "4g", 0.0839, 0.1666, 0.0415], ["H", "4g", 0.2361, 0.2287, 0.8701], ["H", "4g", 0.3415, 0.2611, 0.6958], ["H", "4g", 0.3749, 0.3499, 0.1172], ["H", "4g", 0.398, 0.2379, 0.9757], ["Cl", "4g", 0.322, 0.1989, 0.2971]], "relaxed_in": "r²SCAN+rVV10", "starting_structure": "a measured one from the Crystallography Open Database"}, "values": {"electron_mass_mₑ": 2.6, "electron_masses_by_direction_mₑ": {"along a": 0.96, "along b": 12, "normal to the ab plane": 22}, "electron_density_of_states_mass_mₑ": 4.4, "effective_density_of_conduction_states_at_300_K_per_cm3": 2.3e+20, "conduction_bottom_at": "Γ", "distance_to_the_next_conduction_band_eV": 0.0, "hole_mass_mₑ": 9.4, "hole_masses_by_direction_mₑ": {"at 4° from a": 5.7, "along b": 7.8, "at 4° from the normal to the ab plane": "over 50"}, "hole_density_of_states_mass_mₑ": 6.0, "effective_density_of_valence_states_at_300_K_per_cm3": 3.7e+20, "valence_top_at": "Γ", "distance_to_the_next_valence_band_eV": 0.0}, "ground_state": {"method": "r²SCAN+rVV10", "program": "dft", "energy_above_hull_meV_per_atom": 258, "magnetic_order": "none"}, "notes_on_the_results": {"notes": ["Holes, whose edge lies at Γ: 5.72 mₑ at 4° from a, 7.78 along b and 71 at 4° from the normal to the ab plane, with a harmonic mean of 9.45. Their density-of-states mass, with all bands and valleys, is 6.05 mₑ. At the edge's own wavevector, the next band lies 0.02 eV lower. Among the states within 0.1 eV of the edge, that vertical distance falls to zero.", "The remaining notes are on the crystal's structure and ground state.", "Its volume ends 5% smaller than in the measured structure from which it began. The calculation leaves out thermal and zero-point expansion."]}, "run_times": {"this_property": ["r²SCAN+rVV10 single point with band energies, 5 runs (62 atoms, 18 k-points): from 18 s (bands at 30 k-points) to 74 s (bands at 320 k-points) on 16 vCPUs (AMD EPYC), summing to 4.1 min.", "BoltzTraP2, band interpolation and Boltzmann transport (62 atoms, 8 bands, 446 irreducible k-points): 4 s on 4 vCPUs (AMD EPYC).", "Together these used 66 vCPU-minutes."]}}